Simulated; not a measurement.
{"formula": "La2RuPd", "space_group": "Amm2", "property": "Bader charges", "method": {"name": "r²SCAN, with Bader's analysis of the density", "program": "our DFT code", "known_error": "In our tests on over 100 crystals, our DFT code's and VASP's mean charges of an element differed by 0.01 e in the median, and by about 0.3 e at most, in perchlorates, where our DFT code's match a calculation with all the electrons."}, "notes": ["Sites are numbered by element in the order of the structure's list, and are given only where an element's atoms differ by 0.05 e or more.", "A Bader charge is not an oxidation state: in a salt it's usually smaller, and in an alloy it also counts how the atoms share the space.", "Our own script averages the atoms' charges, and gives any maximum of the density on a bond between two like atoms of a non-metal or metalloid to those atoms.", "Electrons between the atoms, as in an electride, count as an atom's unless the density has a maximum there."], "structure": {"cell": {"a": 4.566, "b": 4.149, "c": 10.312}, "sites": [["La", "2a", 0, 0, 0], ["La", "2b", 0.5, 0, 0.2947], ["Ru", "2a", 0, 0, 0.7718], ["Pd", "2b", 0.5, 0, 0.586]], "relaxed_in": "r²SCAN", "starting_structure": "a calculated one from the Open Quantum Materials Database"}, "values": {"mean_charges_e": {"La": 1.19, "Ru": -1.17, "Pd": -1.22}, "charges_of_unlike_sites_e": {"La1": 1.09, "La2": 1.3}, "mean_basin_volumes_Å3": {"La": 23.0, "Ru": 25.6, "Pd": 26.2}}, "ground_state": {"method": "r²SCAN", "program": "our DFT code", "energy_above_hull_meV_per_atom": 28, "magnetic_order": "none"}, "run_times": {"this_property": ["Our DFT code, r²SCAN single point with Bader charges (4 atoms, 2,352 k-points): 66 s on 4 vCPUs (AMD EPYC)."]}}